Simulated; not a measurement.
{"formula": "Rb3Ge2TaO8", "space_group": "P-3m1", "property": "orbital make-up of the electronic states", "method": {"name": "r²SCAN, with Löwdin's projections of the states", "program": "our DFT code", "known_error": "In our tests on 61 crystals, our DFT code and VASP agreed within 0.05 eV on a centre and 1 point on a share nine times in ten, but another choice of orbitals often changes a share by 10 to 60% of itself, and typically moves a centre by 0.1 eV, or by 0.3 for an early metal's d and 0.7 for a metal's p."}, "notes": ["Our DFT code projects the states on free atoms' orbitals, made orthogonal by Löwdin's method, and our own script averages over energy, so counts and shares are approximate.", "A shell's centre is the mean energy of the middle 80% of its filled states, over all its element's atoms, and its marks are the means around their 10% and 90% points. Its count includes its share of the bonds, so a formally empty shell has one too.", "What a shell has below the lowest energy that is counted, as in the 2s bands of N, O and F, is left out, so its count can be short.", "Energies are from the valence-band top, and states are counted down to −12 eV, or −17 for Rb 4p and Ge 4s. A shell may have gaps between its marks, so its centre is a mean and needn't be a level. Weight in a distant band can pull a mark far out, and the centre too.", "The shares of the highest filled and the lowest empty state are means over any states that are degenerate with them. Those within 0.3 eV can differ, since a flatter band nearby can outweigh that state.", "The rest of the states lies in shells that aren't named, such as most elements' outer s, or in no orbital, as between the atoms. Most metals' empty p shells aren't projected on, so their neighbours' counts and shares take in part of that weight.", "These states are calculated without spin–orbit coupling, which would split Rb 4p and Ta 5d.", "The remaining notes are on the crystal's structure and ground state.", "In a wide-gap oxide of Ti, V, Nb, Ta, Mo or W, the gap in r²SCAN is typically 0 to 15% below the measured edge of absorption, by our tests."], "values": {"filled_shells": {"Rb 4p": {"electrons_per_atom": 6.0, "centre_eV": -9.4, "lower_mark_eV": -9.8, "upper_mark_eV": -9.1}, "Ge 4s": {"electrons_per_atom": 0.5, "centre_eV": -7.38, "lower_mark_eV": -11.5, "upper_mark_eV": -4.3}, "Ge 4p": {"electrons_per_atom": 1.0, "centre_eV": -4.04, "lower_mark_eV": -6.9, "upper_mark_eV": -1.3}, "Ta 5d": {"electrons_per_atom": 2.4, "centre_eV": -4.27, "lower_mark_eV": -7.0, "upper_mark_eV": -2.6}, "O 2p": {"electrons_per_atom": 5.1, "centre_eV": -2.3, "lower_mark_eV": -5.7, "upper_mark_eV": -0.4}}, "shares_within_0.3_eV_of_the_valence_band_top_percent": {"O 2p": 95, "Ge 4p": 2, "the rest": 3}, "shares_within_0.3_eV_of_the_conduction_band_bottom_percent": {"Ta 5d": 60, "O 2p": 13, "Ge 4p": 11, "Ge 4s": 5, "the rest": 11}, "shares_of_the_highest_filled_state_percent": {"O 2p": 97, "Ge 4p": 1, "the rest": 2}, "shares_of_the_lowest_empty_state_percent": {"Ta 5d": 57, "Ge 4p": 12, "O 2p": 10, "Ge 4s": 6, "the rest": 15}}, "structure": {"cell": {"a": 5.645, "c": 8.358}, "sites": [["Rb", "1a", 0, 0, 0], ["Rb", "2d", "1/3", "2/3", 0.2324], ["Ge", "2d", "1/3", "2/3", 0.7117], ["Ta", "1b", 0, 0, 0.5], ["O", "2d", "1/3", "2/3", 0.9144], ["O", "6i", 0.1642, 0.8358, 0.6373]], "relaxed_in": "r²SCAN", "starting_structure": "a calculated one from the Alexandria database"}, "ground_state": {"method": "r²SCAN", "program": "our DFT code", "energy_above_hull_meV_per_atom": 30, "magnetic_order": "none"}, "notes_on_the_results": {"notes": ["The highest energy at which Rb 4p holds most of the states is −9.07 eV, and the next band begins 0.95 eV above that."]}, "run_times": {"this_property": ["Our DFT code, r²SCAN single point with density of states (14 atoms, 75 k-points, 1,008-point k-mesh for the density of states): 22 s on 16 vCPUs (Intel Xeon)."]}}